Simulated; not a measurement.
{"formula": "Mn", "space_group": "I-43m", "property": "a calculation that gave no result", "of": {"calculation": "a search for hops corrected by DFT", "settings": {"ion": "Mn", "by": "interstitial", "directions": 1}}, "method": {"name": "a search for hops corrected by DFT, for the crystal as relaxed in r²SCAN", "program": "UPET 0.3.1, and the DFT code"}, "notes": ["Those differ slightly, which adds to the error of any difference between the runs, and can by itself fail a check.", "The remaining notes are on the crystal's structure and ground state.", "A real form can lie above another if it is made at high pressure or temperature. DFT can also misrank two forms, as r²SCAN puts rutile above anatase, and hcp Co above bcc.", "r²SCAN can give a metal moments that are too large, or that the real one lacks, and can choose the wrong order.", "r²SCAN's large moments on Mn made several metals' volumes over 5% too large in our tests."], "caution": "The crystal's structure or ground state is in some doubt; see the notes after the results.", "structure": {"cell": {"a": 9.396}, "sites": [["Mn", "2a", 0, 0, 0], ["Mn", "8c", 0.1697, 0.1697, 0.1697], ["Mn", "24g", 0.0966, 0.0966, 0.7104], ["Mn", "24g", 0.1417, 0.1417, 0.4574]], "relaxed_in": "r²SCAN", "starting_structure": "a measured one from the Crystallography Open Database"}, "ground_state": {"method": "r²SCAN", "program": "dft", "energy_above_hull_meV_per_atom": 119, "magnetic_order": "ferrimagnetic"}, "notes_on_the_results": {"notes": ["It was stopped before it finished.", "The remaining notes are on the crystal's structure and ground state.", "Its volume ends 17% larger than in the measured structure from which it began, which is beyond the usual error.", "Another structure of this formula, in space group Im-3m, lies 119 meV per atom below the crystal."]}, "run_times": {"this_calculation": ["The learned potential PET-OMat, relaxations and nudged elastic bands for an interstitial's hops, then single points of the smaller cell in MACE-MPA-0 (59 atoms, at least 7 paths, minima and saddles relaxed again with 233 atoms): 24 min on 16 vCPUs (AMD EPYC).", "r²SCAN single point, with its SCF unconverged, 5 runs (59 atoms, 5×5×5 k-mesh, spin-polarised): 2.4 to 5.0 h each on 32 vCPUs (AMD EPYC), summing to 16 h.", "r²SCAN single point, with its SCF unconverged, 3 runs (59 atoms, 5×5×5 k-mesh, spin-polarised): 4.9 to 5.3 h each on 16 vCPUs (AMD EPYC), summing to 15 h.", "The learned potential PET-OMat, finite-difference Hessian to precondition DFT's steps, 9 runs (59 atoms): 47 to 54 s each on 4 vCPUs (AMD EPYC), summing to 7.5 min.", "r²SCAN single point (59 atoms, 5×5×5 k-mesh, spin-polarised): 9.6 min on 16 vCPUs (AMD EPYC).", "r²SCAN single point, 27 runs (59 atoms, 5×5×5 k-mesh, spin-polarised): 5.0 to 20 min each on 32 vCPUs (AMD EPYC), summing to 3.6 h.", "r²SCAN single point, 3 runs (59 atoms, 5×5×5 k-mesh, spin-polarised): 1.9 to 2.0 h each on 16 vCPUs (AMD EPYC), summing to 6.0 h.", "r²SCAN single point, 2 runs (59 atoms, 5×5×5 k-mesh, spin-polarised): 52 min to 2.5 h each on 32 vCPUs (AMD EPYC).", "r²SCAN single point, out of memory, 7 runs (59 atoms, 5×5×5 k-mesh, spin-polarised): 3 to 5 s each on 32 vCPUs (AMD EPYC), summing to 29 s.", "r²SCAN single point, unfinished, 3 runs (59 atoms, 5×5×5 k-mesh, spin-polarised): 5.0 h each on 32 vCPUs (AMD EPYC), summing to 15 h.", "Together these used 1572 vCPU-hours."]}}